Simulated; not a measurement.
{"formula": "HoAgPb", "space_group": "P6_3mc", "property": "surface energy and work function", "of": {"face": "(0 0 0 1)", "terminations": ["Ag, with Pb at 0.76 Å beneath it as cut", "Ho, with Pb at 1.64 Å beneath it as cut"]}, "method": {"name": "r²SCAN on a slab", "program": "our DFT code", "known_error": "In our r²SCAN tests, work functions were 0.2 eV too low on average and up to 0.7 (37 faces of 16 crystals), and five elements' mean surface energies within 21% of measurement; compounds' are untested."}, "notes": ["The surface stress is rough: in our test on one face of a metal, it went from 0.8 to 1.9 N/m with the mesh and the thickness.", "The cut breaks 15.3 Ho–Ag (3.05 Å), 15.3 Ho–Pb (3.45 Å), 5.1 Ag–Pb (2.98 Å) and 5.1 Ho–Ho (3.74 Å) bonds per nm², for the two new faces together.", "The slab's two sides differ, so its energy and stress are their means, and any pair of numbers is in the order of the terminations.", "The slab is bare and stoichiometric. A learned potential (PET-OMat) chose its cut and starting positions, from which r²SCAN relaxed it, with its middle held. A reconstruction may have been missed, and no other thickness was tried.", "The values leave out spin–orbit coupling.", "The remaining notes are on the crystal's structure and ground state.", "Ho is calculated as trivalent, with its 4f electrons held in the core, so their moment and levels are left out. Its PAW file is pslibrary's, regenerated with an added f projector that was set by agreement with VASP.", "The ground state's values with spin–orbit coupling are our DFT code's without it, plus the changes that VASP finds in r²SCAN, since our DFT code can't add it with our PAW files that hold 4f electrons in the core."], "caution": "The crystal's structure or ground state is in some doubt; see the notes after the results.", "structure": {"cell": {"a": 4.753, "c": 7.481}, "sites": [["Ho", "2a", 0, 0, 0], ["Ag", "2b", "1/3", "2/3", 0.1788], ["Pb", "2b", "1/3", "2/3", 0.7802]], "relaxed_in": "r²SCAN", "starting_structure": "a calculated one from the Materials Project", "slab": {"atoms": 12, "thickness_A": 15.0, "surface_cell": {"a": 4.75, "b": 4.75, "gamma": 120.0}}}, "values": {"mean_surface_energy_J_per_m2": 1.27, "work_function_eV": [4.73, 3.12], "mean_tensile_surface_stress_averaged_over_directions_N_per_m": -0.3, "outer_atoms_move_out_from_slab_middle_A": [{"Ag": -0.62}, {"Ho": -0.28}]}, "ground_state": {"method": "r²SCAN", "program": "our DFT code", "energy_above_hull_meV_per_atom": 0, "magnetic_order_without_4f_moments": "none"}, "notes_on_the_results": {"notes": ["Another cut of this face gives 1.2 J/m², as the mean of its two sides.", "The remaining notes are on the crystal's structure and ground state.", "Learned potentials relaxed some other structures of this formula and put them higher, and DFT didn't calculate them, so one may still be lower."]}, "run_times": {"this_property": ["The learned potential PET-OMat, first guess at the structure, which DFT may not use (6 atoms): 10 s on 4 vCPUs (AMD EPYC).", "The learned potential PET-OMat, screening and relaxations of candidate slabs, 3 runs (at most 112 atoms): from 35 s (1 face) to 5.4 min (12 faces) on 16 vCPUs (AMD EPYC), summing to 6.8 min.", "Our DFT code, r²SCAN relaxation in a fixed cell, 6 runs (cell with vacuum): from 23 s (12 atoms, 64 k-points, 6 steps) to 5.9 min (60 atoms, 16 k-points, 7 steps) on 16 vCPUs, summing to 13 min.", "Our DFT code, r²SCAN single point, 7 runs: from 33 s (12 atoms, 756 k-points) to 5.8 min (60 atoms, 30 k-points, cell with vacuum) on 16 vCPUs (AMD EPYC), summing to 12 min.", "Our DFT code, r²SCAN single point, 4 runs: from 31 s (6 atoms, 1,296 k-points) to 2.3 min (6 atoms, 1,536 k-points) on 4 vCPUs (AMD EPYC), summing to 5.4 min.", "Together these used 8.7 vCPU-hours.", "These runs were for 6 cuts of its faces together."]}}